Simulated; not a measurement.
{"formula": "Zn2SnSiAs4", "space_group": "I-4", "property": "core-level shift in X-ray photoemission", "of": {"line": "Zn 2p", "reference": "zinc, in space group 194"}, "method": {"name": "r²SCAN without spin–orbit coupling, with a core electron taken out of one atom in a supercell of 64 atoms, and the valence electrons relaxed (ΔSCF). Our own script subtracts the reference crystal's result", "program": "VASP 6.6.1, with our DFT code and pydefect 0.10.1 for a charged supercell's images", "known_error": "In our tests on 31 lines of mostly covalent crystals with a gap and no oxygen or halogen, it missed the measured shifts by 0.3 eV on average, usually too high, and by about 0.9 in diamond, AlN and ZnS, while in ionic oxides most shifts were about 1 eV too high."}, "notes": ["The hole leaves the supercell charged. The screening part includes a correction of +0.15 eV for its periodic images, with the electrons' permittivity of 12.1 to 12.2 that our DFT code gives in r²SCAN.", "Counted from the valence band's top, as the known error's measurements of such crystals are too, a shift tells as much of that top as of the atom's charge. Counted from the Fermi level, as most spectra are, the line would lie higher by up to that top's real distance from the conduction band. The top is r²SCAN's, whose error differs between kinds of state, so a small shift between two crystals with unlike tops may be the functional's.", "The sites of Zn are numbered as the structure lists them, and a value without a site is the mean over its atoms.", "A positive shift is a higher binding energy than the reference's. The initial-state part is from the level's depth in the ground state, and the screening part is positive where the hole is screened less well than in the reference. Satellites, vibrations and surfaces are left out.", "The level's depth is from the crystal's own cell, and the screening part from two runs of the supercell with the same settings, with the hole and without. There the hole's atom is a species of its own, and the others may have softer PAW files.", "The reference was calculated at its measured structure."], "values": {"binding_energy_from_the_valence_band_top_eV": 1021.42, "binding_energy_shift_eV": -0.38, "initial_state_part_eV": -1.0, "screening_part_eV": 0.61, "binding_energy_from_the_valence_band_top_by_site_eV": {"Zn1": 1021.38, "Zn2": 1021.45}, "binding_energy_shift_by_site_eV": {"Zn1": -0.42, "Zn2": -0.35}, "initial_state_part_by_site_eV": {"Zn1": -1.0, "Zn2": -0.99}, "screening_part_by_site_eV": {"Zn1": 0.59, "Zn2": 0.64}, "counted_from": "the valence band's top", "reference_counted_from": "the Fermi level"}, "structure": {"cell": {"a": 5.733, "c": 11.356}, "sites": [["Zn", "2a", 0, 0, 0], ["Zn", "2c", 0, 0.5, 0.25], ["Sn", "2b", 0, 0, 0.5], ["Si", "2d", 0, 0.5, 0.75], ["As", "8g", 0.2297, 0.2454, 0.8672]], "relaxed_in": "r²SCAN", "starting_structure": "a calculated one from the Open Quantum Materials Database"}, "ground_state": {"method": "r²SCAN", "program": "our DFT code", "energy_above_hull_meV_per_atom": 7, "magnetic_order": "none"}, "notes_on_the_results": {"notes": ["The remaining notes are on the crystal's structure and ground state.", "At its size, the gap in r²SCAN is typically 20 to 40% too narrow, by our tests, and can be under half the real one."]}, "run_times": {"this_property": ["Our DFT code, r²SCAN DFPT permittivity and Born charges with their ground state (8 atoms, 200 k-points, further k-points of its own for the field's response): 54 s on 16 vCPUs (AMD EPYC).", "pydefect, image-charge correction: 1 s on 4 vCPUs (Intel Xeon).", "Its runs, timed or not, include those on its reference."]}}